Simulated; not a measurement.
{"formula": "Rh2VSi", "space_group": "I4/mmm", "property": "magnetic ground state among collinear orders", "method": {"name": "r²SCAN", "program": "dft", "known_error": "On metals of V to Ni other than oxides and halides in our tests, it told rightly whether a magnet has a net moment or is an antiferromagnet in 82 of 96, made strong magnets' net moments 14% too large on average, and gave moments to 13 of 22 that have no magnetic order. Its competing phases and elements may have used any of our builds. Put on one zero, their energies agreed within 0.13 meV per atom in nine of ten, but about one magnetic run in fifty ended in another state."}, "notes": ["The moments are spins alone, and a site's is that within a sphere whose radius is about 0.4 of its atom's shortest bond.", "Plain r²SCAN's moments in the antiferromagnetic metals that we tested were about right where the measured ones are large, but 1 to 2 μB too high where those are about 2 μB or less. Plain r²SCAN also gives moments, small or large, to many metals that have no magnetic order."], "caution": "Some of these results are doubtful; see the notes after them.", "values": {"magnetic_order": "antiferromagnetic", "kind_of_order_is_decided_in_this_method": true, "net_moment_μB_per_formula_unit": 0.0, "site_moments_μB": {"V": [1.14, -1.14]}, "list_of_orders": [{"order": "the ground state's order (spins opposed in none of the V–V pairs at 3.87 Å, half at 4.44 Å and all at 6.99 Å)", "energy_meV_per_magnetic_atom": -4.3}, {"order": "spins opposed in none of the V–V pairs at 3.87 Å, all at 4.44 Å and none at 6.99 Å", "energy_meV_per_magnetic_atom": -1.6}, {"order": "parallel spins", "energy_meV_per_magnetic_atom": 0}, {"order": "spins opposed in half of the V–V pairs at 3.87 Å, 3/4 at 4.44 Å and none at 6.99 Å", "energy_meV_per_magnetic_atom": 6.4}, {"order": "spins opposed in all of the V–V pairs at 3.87 Å, half at 4.44 Å and all at 6.99 Å", "energy_meV_per_magnetic_atom": 13.2}]}, "structure": {"cell": {"a": 3.873, "c": 6.992}, "sites": [["Rh", "4d", 0, 0.5, 0.25], ["V", "2a", 0, 0, 0], ["Si", "2b", 0, 0, 0.5]], "relaxed_in": "r²SCAN", "starting_structure": "a calculated one from the Alexandria database"}, "ground_state": {"method": "r²SCAN", "program": "dft", "energy_above_hull_meV_per_atom": 32}, "notes_on_the_results": {"notes": ["By their coarse meshes of k-points, the list's energies can be several meV off.", "Spins are parallel out to 3.87 Å, and opposed in half of the V–V pairs at 4.44 Å and in none at 5.48 Å. The spins form (001) layers 3.5 Å apart, two up and two down.", "This is the lowest state found from ten collinear starts. The list's distances and energies, per V, are from rougher runs with fewer k-points, on the structure relaxed from parallel spins. With the full k-points, and relaxed only where that promised a gain, this state lies 6.3 meV per V below parallel spins. Relaxing this order promised next to no gain, so its structure is the one to which the parallel start relaxed. The list leaves out further states, from +14.0 up."]}}